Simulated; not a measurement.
{"formula": "Y5Ru2Pt", "space_group": "I4/mcm", "property": "orbital make-up of the electronic states", "method": {"name": "r²SCAN, with Löwdin's projections of the states", "program": "our DFT code", "known_error": "In our tests on 61 crystals, our DFT code and VASP agreed within 0.05 eV on a centre and 1 point on a share nine times in ten, but another choice of orbitals often changes a share by 10 to 60% of itself, and typically moves a centre by 0.1 eV, or by 0.3 for an early metal's d and 0.7 for a metal's p."}, "notes": ["Our DFT code projects the states on free atoms' orbitals, made orthogonal by Löwdin's method, and our own script averages over energy, so counts and shares are approximate.", "A shell's centre is the mean energy of the middle 80% of its filled states, over all its element's atoms, and its marks are the means around their 10% and 90% points. Its count includes its share of the bonds, so a formally empty shell has one too.", "Energies are from the Fermi level, and states are counted down to −12 eV, or −17 for Y 4d. A shell may have gaps between its marks, so its centre is a mean and needn't be a level. Weight in a distant band can pull a mark far out, and the centre too.", "Densities of states are of both spins, and are converged to about 5%, except beside narrow peaks and in dips. Those at the Fermi level are averaged over about 0.1 eV, so beside a steep edge they take in its tail.", "The rest of the states lies in shells that aren't named, such as most elements' outer s, or in no orbital, as between the atoms. Most metals' empty p shells aren't projected on, so their neighbours' counts and shares take in part of that weight.", "The d shell of Y is wide enough to take in part of the neighbours' states, so its weight in the filled states and at the Fermi level can be too high.", "These states are calculated without spin–orbit coupling, which would split Pt 5d."], "caution": "The crystal's structure or ground state is in some doubt; see the notes after the results.", "structure": {"cell": {"a": 7.359, "c": 14.07}, "sites": [["Y", "4c", 0, 0, 0], ["Y", "16l", 0.1762, 0.6762, 0.1407], ["Ru", "8h", 0.3779, 0.8779, 0], ["Pt", "4a", 0, 0, 0.25]], "relaxed_in": "r²SCAN", "starting_structure": "a calculated one from the Alexandria database"}, "values": {"filled_shells": {"Y 4d": {"electrons_per_atom": 2.0, "centre_eV": -1.94, "lower_mark_eV": -3.6, "upper_mark_eV": -0.3}, "Ru 4d": {"electrons_per_atom": 7.6, "centre_eV": -1.99, "lower_mark_eV": -3.2, "upper_mark_eV": -0.7}, "Pt 5d": {"electrons_per_atom": 9.0, "centre_eV": -3.33, "lower_mark_eV": -3.6, "upper_mark_eV": -2.5}}, "states_at_the_fermi_level_per_eV_per_atom": 0.76, "mean_states_per_eV_per_atom_in_ranges_from_the_fermi_level": {"−1.5 to 0 eV": 0.82, "−0.3 to 0 eV": 0.68, "0 to 0.3 eV": 0.77, "0 to 1.5 eV": 1.02}, "shares_at_the_fermi_level_percent": {"Y 4d": 62, "Ru 4d": 16, "Pt 5d": 2, "the rest": 21}, "states_at_the_fermi_level_per_eV_per_atom_of_its_element": {"Y 4d": 0.75, "Ru 4d": 0.48, "Pt 5d": 0.11}}, "ground_state": {"method": "r²SCAN", "program": "our DFT code", "energy_above_hull_meV_per_atom": 23, "magnetic_order": "ferromagnetic", "kind_of_order_is_decided_in_this_method": false}, "notes_on_the_results": {"notes": ["Within 1.5 eV of the Fermi level the density of states, per eV and atom and averaged over about 0.1 eV, is highest (1.45) at +1.40 eV. Within 1.5 eV of the Fermi level it is lowest (0.57) at +0.50 eV.", "The remaining notes are on the crystal's structure and ground state.", "The magnetic order is undecided, since the lowest states are too close to rank with confidence. DFT often gives a metal weak moments that the real one lacks, so this one's may not be real."]}, "run_times": {"this_property": ["Our DFT code, r²SCAN single point with density of states, 2 runs (16 atoms, 10×10×10 k-mesh for the density of states, spin-polarised): 97 s (6×6×6 k-mesh) and 2.2 min (8×8×8 k-mesh) on 16 vCPUs (AMD EPYC)."]}}